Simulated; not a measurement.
{"material": "amorphous SiO₂/largely crystalline HfO₂ with an oxide layer of 75% Ta and 25% Gd", "family": "dipole layers between amorphous silica and largely crystalline hafnia", "design": {"dopant": "Gd", "codopant": "Ta", "share": 75}, "added_cations_1e14_per_cm2": {"Gd": 1.81, "Ta": 5.44}, "method": "Learned potentials made this structure. NEP89 quenched the two films, and PET-MAD relaxed them, and then, with every mass set to 25 u, melted the middle of the stack at 5000 K, held it at 3200 K for 4.5 ps, cooled it to 1400 K in 9 ps and then to 100 K, and relaxed it. r²SCAN in VASP at 420 eV (PAW, Γ point, dipole correction) then relaxed it for up to 12 steps, towards 0.12 eV/Å. Atoms tagged 0 stayed where the potentials put them, and those tagged 2 moved as one body. A threshold shift is the vacuum step of a blank, which is the same stack with a layer of HfO₂, less this stack's. The learned potential is poor for open 4f shells, so it melted Y in place of Gd, and only the DFT relaxation tells the two apart. There Gd is trivalent, with its 4f electrons held in the core, so their levels are left out of the gap. Our DFT code has no PAW file of Eu, Gd or Yb with 4f in the core, so VASP calculated these cells. The undoped ones are our DFT code's.", "check_against_measurements": "This method missed its check: for six elements, differences between mean shifts were 0.32 V off, where 0.25 was allowed and predicting no change gives 0.44. That supports a large change's direction, and not its size. The other quantities are unchecked. Measured with Gd alone, in other stacks: about −0.35 V from a cap of unknown dose, though +0.11 V without the gate's silicon overlayer (Caraveo-Frescas et al., Applied Physics Letters, 2012).", "limits": "There is no silicon channel, gate metal or fixed charge, and the layer was put at the interface by hand. The potentials have no explicit long-range electrostatics. PET-MAD's energies favour large dipoles more than r²SCAN's do, so it probably exaggerates differences between layers. The slab's free faces can set its gap. The melt's height is fixed by an assumed volume for each oxide, which the added thickness mostly repeats.", "note": "This is one small glass. Its step scatters from glass to glass by 0.6 to 1.2 V, depending on the layer, so only the mean of many is a prediction. A state's shares are of its weight inside VASP's PAW spheres, and another division would give other shares.", "zero_of_the_shifts": "The blank only adds HfO₂ to HfO₂, which should shift nothing, yet its vacuum step lies 0.26 ± 0.05 V from that of the stack with no layer, for an unknown cause. So the zero of these shifts is unsure by about that much, and those from the blank were mostly more negative than the measured ones. This layer's mean shift is negative from the blank and positive from the stack with no layer, so the calculation doesn't show which way it moves a threshold.", "threshold_shift_of_all_cells_V": {"mean": -0.2, "standard_error": 0.069, "cells": 125, "mean_from_the_stack_with_no_layer": 0.067}, "r2SCAN": {"vacuum_step_hafnia_less_silica_eV": -1.495, "slab_gap_eV": 3.754, "highest_filled_state_shares": {"Si": 0.0, "O": 0.95, "Hf": 0.05, "Ta": 0.0, "Gd": 0.0}, "lowest_empty_state_shares": {"Si": 0.0, "O": 0.1, "Hf": 0.05, "Ta": 0.85, "Gd": 0.0}, "threshold_shift_V": -0.358, "largest_force_left_eV_per_angstrom": 0.162, "dopants": {"Gd": {"effective_coordination_number": 5.36, "oxygen_bond_angstrom": 2.286, "share_of_its_oxygens_on_Si": 0.18, "share_of_its_oxygens_on_Hf": 0.55}, "Ta": {"effective_coordination_number": 5.22, "oxygen_bond_angstrom": 1.945, "share_of_its_oxygens_on_Si": 0.12, "share_of_its_oxygens_on_Hf": 0.6}}, "Si_O_Si_bridges": 45, "oxygens_on_one_Si": 6, "O_O_bonds": 0}, "structure_from_the_learned_potentials": {"cell_angstrom": [10.5, 10.5, 30.0], "elements": "Si Si Si O O O O O Si O O O O O O O O O Si O Si O O O Si O O O O O Si O Si O O Si Si O Si Si Si O O O Si O O O Si O O Si O Si Si O O O O O O O O Si O O O Si Si O Si Si Hf O O Hf Hf O Hf O O O O O O Hf O Hf O Hf Hf O O Hf Hf O O O O Hf O O Hf O O O O Hf Hf Hf O Hf O O O O O Hf O O O O O Hf O Hf Hf O Hf O O O Hf O Hf O O O O O Hf O O O O Ta O O O O O O O O Ta Gd O Gd O O Ta O O Ta Ta Ta O O O O", "tags": "10100011001001011011010010101011010110001111011001101101000110010101100012212221222112122222121212221112112111221111212111212122111122222121112111111111111111111111111111", "positions_angstrom": [[5.191, 9.324, 10.996], [5.356, 6.507, 6.082], [5.498, 1.581, 9.434], [4.18, 5.397, 5.922], [1.628, 4.806, 5.85], [1.114, 8.47, 8.017], [4.845, 2.532, 10.538], [5.872, 4.106, 12.326], [8.049, 5.33, 6.294], [6.78, 2.412, 8.747], [8.413, 1.274, 18.985], [6.089, 2.103, 6.23], [2.906, 4.525, 8.146], [1.612, 10.296, 12.516], [0.042, 10.028, 6.218], [8.365, 3.432, 11.996], [5.883, 9.146, 12.415], [6.75, 5.894, 5.489], [3.005, 5.546, 9.408], [5.385, 0.439, 15.486], [1.043, 8.726, 6.424], [5.517, 8.079, 9.975], [2.514, 9.02, 5.865], [9.442, 9.755, 8.55], [0.399, 1.871, 9.711], [4.476, 9.098, 7.769], [3.542, 9.24, 11.135], [7.927, 3.803, 6.803], [1.64, 7.528, 12.073], [8.487, 1.21, 7.0], [9.345, 4.262, 10.977], [1.88, 1.687, 10.434], [0.017, 8.71, 9.174], [10.14, 5.418, 11.838], [3.513, 2.834, 6.209], [1.077, 1.16, 11.814], [2.001, 9.026, 11.533], [0.571, 7.324, 5.764], [4.574, 1.642, 6.582], [4.758, 7.742, 8.602], [7.151, 3.503, 13.099], [10.172, 1.002, 10.948], [5.716, 0.172, 10.208], [6.823, 2.208, 14.065], [0.358, 5.767, 6.203], [10.323, 3.349, 10.037], [0.939, 9.247, 10.349], [5.62, 6.753, 7.665], [9.351, 6.058, 8.729], [3.477, 3.244, 12.679], [8.612, 5.082, 9.794], [4.083, 9.208, 6.188], [4.048, 4.994, 10.561], [2.04, 3.565, 13.376], [9.804, 0.37, 7.422], [9.725, 7.38, 9.583], [4.896, 7.964, 5.463], [0.142, 5.61, 7.824], [4.504, 1.344, 8.187], [6.755, 2.215, 16.918], [1.7, 3.554, 14.965], [0.369, 1.413, 8.126], [4.37, 0.25, 5.764], [4.516, 3.746, 11.517], [9.456, 5.36, 5.468], [1.629, 5.661, 10.251], [3.315, 7.041, 8.769], [1.17, 5.991, 11.772], [5.988, 2.001, 15.52], [8.207, 6.273, 7.615], [3.06, 4.377, 6.522], [7.349, 2.369, 7.211], [4.497, 4.619, 16.743], [9.926, 5.299, 24.48], [6.429, 8.106, 24.536], [8.149, 10.265, 20.402], [1.179, 9.257, 24.105], [9.928, 0.049, 24.482], [8.177, 4.006, 24.11], [0.788, 9.583, 18.578], [1.178, 7.787, 22.714], [1.176, 5.263, 22.522], [2.926, 5.299, 24.476], [8.215, 9.079, 18.779], [4.487, 9.144, 18.604], [2.928, 1.423, 23.006], [6.426, 5.43, 16.765], [8.18, 9.256, 24.109], [6.425, 2.856, 24.537], [6.427, 1.42, 23.011], [1.177, 4.007, 24.104], [8.175, 2.535, 22.723], [2.723, 8.195, 17.155], [2.928, 6.673, 23.006], [8.145, 5.143, 20.373], [4.686, 0.012, 22.524], [9.957, 9.17, 20.684], [2.929, 8.109, 24.532], [4.683, 5.263, 22.524], [4.678, 4.007, 24.107], [0.566, 4.193, 18.646], [1.177, 6.817, 19.084], [1.148, 10.417, 20.45], [8.178, 7.786, 22.72], [1.538, 5.866, 16.547], [2.898, 3.943, 20.3], [8.177, 5.26, 22.526], [2.973, 7.694, 19.199], [9.82, 7.847, 19.07], [1.043, 0.51, 17.2], [4.68, 7.787, 22.718], [9.925, 1.421, 23.009], [3.006, 0.593, 17.123], [8.336, 3.718, 18.827], [9.894, 6.408, 20.845], [6.506, 1.175, 20.816], [8.177, 0.011, 22.527], [4.726, 10.329, 20.405], [6.427, 5.297, 24.483], [9.971, 1.244, 20.862], [2.846, 9.177, 20.541], [0.5, 10.04, 15.618], [1.176, 0.012, 22.522], [6.625, 2.422, 18.996], [9.931, 8.108, 24.532], [4.757, 5.064, 20.352], [4.681, 9.257, 24.107], [1.175, 2.536, 22.715], [1.136, 5.217, 20.392], [6.354, 9.157, 20.5], [1.226, 1.591, 19.108], [6.383, 6.378, 20.77], [6.429, 6.67, 23.01], [4.678, 2.537, 22.717], [9.927, 6.672, 23.008], [6.428, 0.047, 24.485], [2.929, 0.049, 24.475], [4.861, 1.245, 18.939], [2.926, 2.859, 24.53], [4.461, 6.33, 18.705], [3.206, 2.42, 19.035], [3.007, 1.192, 20.831], [9.928, 2.858, 24.534], [2.98, 6.398, 20.872], [1.017, 2.412, 12.841], [4.268, 9.608, 16.611], [9.604, 4.807, 16.236], [1.862, 5.129, 12.952], [9.803, 7.918, 16.988], [3.62, 8.802, 15.003], [4.857, 3.179, 15.498], [8.117, 7.24, 15.023], [4.913, 3.74, 18.606], [9.945, 3.837, 20.768], [7.972, 5.543, 15.734], [6.452, 7.763, 18.713], [7.595, 4.642, 14.184], [6.57, 9.105, 14.41], [8.284, 6.456, 18.836], [0.829, 7.544, 14.547], [0.899, 4.067, 16.654], [5.865, 8.58, 16.548], [3.85, 5.992, 15.374], [2.45, 7.219, 15.533], [9.877, 2.61, 19.304], [9.866, 8.581, 15.288], [6.46, 3.871, 20.514], [0.017, 2.293, 17.082], [2.722, 3.57, 17.363], [8.57, 9.687, 14.517]]}, "structure_after_r2SCAN": {"cell_angstrom": [10.5, 10.5, 30.0], "elements": "Si Si Si O O O O O Si O O O O O O O O O Si O Si O O O Si O O O O O Si O Si O O Si Si O Si Si Si O O O Si O O O Si O O Si O Si Si O O O O O O O O Si O O O Si Si O Si Si Hf O O Hf Hf O Hf O O O O O O Hf O Hf O Hf Hf O O Hf Hf O O O O Hf O O Hf O O O O Hf Hf Hf O Hf O O O O O Hf O O O O O Hf O Hf Hf O Hf O O O Hf O Hf O O O O O Hf O O O O Ta O O O O O O O O Ta Gd O Gd O O Ta O O Ta Ta Ta O O O O", "tags": "10100011001001011011010010101011010110001111011001101101000110010101100012212221222112122222121212221112112111221111212111212122111122222121112111111111111111111111111111", "positions_angstrom": [[5.253, 9.351, 10.951], [5.356, 6.507, 6.082], [5.512, 1.593, 9.425], [4.18, 5.397, 5.922], [1.628, 4.806, 5.85], [1.114, 8.47, 8.017], [4.93, 2.547, 10.568], [6.085, 4.272, 12.194], [8.049, 5.33, 6.294], [6.78, 2.412, 8.747], [8.852, 1.903, 18.852], [6.089, 2.103, 6.23], [2.906, 4.525, 8.146], [1.694, 10.348, 12.471], [0.042, 10.028, 6.218], [8.58, 3.489, 11.946], [5.99, 9.229, 12.352], [6.75, 5.894, 5.489], [3.068, 5.539, 9.391], [5.792, 0.965, 15.431], [1.043, 8.726, 6.424], [5.54, 8.071, 9.965], [2.514, 9.02, 5.865], [9.442, 9.755, 8.55], [0.49, 1.913, 9.689], [4.476, 9.098, 7.769], [3.6, 9.316, 11.07], [7.927, 3.803, 6.803], [1.756, 7.568, 11.964], [8.487, 1.21, 7.0], [9.511, 4.32, 10.921], [1.98, 1.704, 10.386], [0.017, 8.71, 9.174], [10.238, 5.509, 11.788], [3.513, 2.834, 6.209], [1.2, 1.243, 11.803], [2.06, 9.09, 11.465], [0.571, 7.324, 5.764], [4.574, 1.642, 6.582], [4.758, 7.742, 8.602], [7.399, 3.819, 13.002], [10.265, 1.125, 10.979], [5.779, 0.178, 10.15], [7.183, 2.596, 14.048], [0.358, 5.767, 6.203], [10.49, 3.426, 9.975], [0.93, 9.297, 10.338], [5.62, 6.753, 7.665], [9.351, 6.058, 8.729], [3.7, 3.402, 12.682], [8.652, 5.065, 9.784], [4.083, 9.208, 6.188], [4.185, 5.039, 10.486], [2.254, 3.666, 13.362], [9.804, 0.37, 7.422], [9.736, 7.377, 9.586], [4.896, 7.964, 5.463], [0.142, 5.61, 7.824], [4.504, 1.344, 8.187], [7.187, 2.773, 16.844], [2.023, 3.688, 14.966], [0.369, 1.413, 8.126], [4.37, 0.25, 5.764], [4.702, 3.841, 11.472], [9.456, 5.36, 5.468], [1.712, 5.613, 10.244], [3.315, 7.041, 8.769], [1.277, 6.036, 11.735], [6.373, 2.514, 15.488], [8.207, 6.273, 7.615], [3.06, 4.377, 6.522], [7.349, 2.369, 7.211], [4.961, 5.207, 16.615], [10.424, 5.993, 24.287], [6.927, 8.8, 24.342], [8.628, 10.907, 20.236], [1.677, 9.951, 23.911], [10.426, 0.743, 24.288], [8.674, 4.701, 23.916], [1.275, 10.221, 18.387], [1.676, 8.482, 22.521], [1.674, 5.957, 22.329], [3.424, 5.994, 24.282], [8.721, 9.726, 18.621], [4.944, 9.77, 18.446], [3.426, 2.118, 22.812], [6.898, 5.953, 16.566], [8.677, 9.95, 23.915], [6.922, 3.551, 24.343], [6.924, 2.114, 22.818], [1.675, 4.702, 23.91], [8.673, 3.23, 22.529], [3.186, 8.72, 16.992], [3.426, 7.368, 22.812], [8.645, 5.79, 20.207], [5.184, 0.707, 22.33], [10.453, 9.84, 20.496], [3.426, 8.804, 24.338], [5.181, 5.958, 22.331], [5.176, 4.701, 23.913], [1.029, 4.84, 18.474], [1.664, 7.451, 18.901], [1.634, 11.063, 20.271], [8.676, 8.48, 22.526], [1.92, 6.407, 16.282], [3.369, 4.638, 20.145], [8.674, 5.954, 22.332], [3.452, 8.322, 19.04], [10.314, 8.498, 18.888], [1.492, 1.147, 17.025], [5.178, 8.482, 22.524], [10.423, 2.115, 22.815], [3.436, 1.136, 16.892], [8.785, 4.345, 18.692], [10.392, 7.092, 20.672], [6.975, 1.843, 20.65], [8.674, 0.705, 22.333], [5.187, 10.987, 20.231], [6.925, 5.992, 24.29], [10.475, 1.912, 20.681], [3.316, 9.85, 20.353], [0.865, 10.69, 15.472], [1.674, 0.707, 22.328], [7.079, 3.067, 18.886], [10.428, 8.803, 24.338], [5.25, 5.735, 20.192], [5.179, 9.951, 23.913], [1.673, 3.23, 22.521], [1.602, 5.874, 20.218], [6.83, 9.846, 20.308], [1.747, 2.209, 18.938], [6.874, 7.048, 20.587], [6.927, 7.365, 22.816], [5.176, 3.232, 22.523], [10.424, 7.366, 22.814], [6.926, 0.741, 24.291], [3.427, 0.744, 24.281], [5.296, 1.898, 18.785], [3.423, 3.554, 24.336], [4.925, 6.953, 18.528], [3.666, 3.099, 18.915], [3.499, 1.871, 20.676], [10.426, 3.553, 24.34], [3.477, 7.087, 20.696], [1.256, 2.488, 12.837], [4.689, 10.152, 16.461], [10.018, 5.277, 15.964], [1.963, 5.205, 12.93], [10.243, 8.551, 16.805], [4.073, 9.344, 14.818], [5.264, 3.707, 15.434], [8.582, 7.728, 14.809], [5.381, 4.38, 18.484], [10.447, 4.528, 20.583], [8.383, 6.003, 15.444], [6.952, 8.389, 18.531], [7.866, 5.101, 13.912], [6.968, 9.562, 14.229], [8.807, 7.085, 18.677], [1.306, 8.183, 14.378], [1.315, 4.638, 16.519], [6.303, 9.096, 16.377], [4.295, 6.524, 15.216], [2.922, 7.791, 15.348], [10.334, 3.228, 19.122], [10.312, 9.181, 15.087], [6.939, 4.55, 20.366], [0.368, 2.884, 17.064], [3.181, 4.22, 17.23], [8.99, 10.201, 14.233]]}, "run_times": ["melt and quench of 2 cells with the learned potential PET-MAD, 64 runs (170 atoms): 2,797 to 6,468 s each on 4 vCPUs (AMD EPYC, Intel Xeon).", "r²SCAN relaxation in VASP, 127 runs (170 atoms): 1,144 to 11,300 s each on 16 vCPUs (AMD EPYC, Intel Xeon).", "HSE06 single point in VASP, 4 runs (170 atoms): 1,618 to 2,633 s each on 16 vCPUs (AMD EPYC)."]}